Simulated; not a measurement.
{"formula": "Mg2Sn2As3P", "space_group": "C2", "property": "point defect", "of": {"defect": "Al on Sn's site"}, "method": {"name": "HSE06 supercell at one k-point, with the atoms held where r²SCAN+rVV10 left them after a search in PBEsol, and corrected for its size", "program": "VASP 6.6.1, with our DFT code for the band gap and the permittivities, and pydefect 0.10.1 for the correction", "known_error": "Only two deep acceptors' levels were checked, which were 0.06 and 0.13 eV deeper than measured."}, "notes": ["Charges from +1 to −1 were calculated, in a supercell of 48 atoms whose images lie 11.2 Å apart. There, at one mean-value k-point, away from Γ, VASP relaxed nine defect structures with PBEsol, and then, with r²SCAN+rVV10, the best at each charge that the defect held. A relaxation stops, often at its first step in the second functional, once it is predicted to gain under 4 meV more in the first or 8 meV in the second, and that gain is counted. One that runs out of steps may have up to 50 meV left. The size correction (after Kumagai and Oba) uses a static permittivity of 11.3 to 12.2 by axis.", "Only the nearest neighbours are listed, so longer bonds may be left out.", "A shallow level's depth isn't the hybrid's own, since the model takes its mass and permittivity from the study in r²SCAN.", "The remaining notes are on the crystal's structure and ground state.", "The gap in r²SCAN+rVV10 is typically 20 to 30% too narrow, by our tests."], "caution": "Some of these results are doubtful; see the notes after them.", "values": {"host_band_gap_eV": 1.49, "stable_charges": [0, -1], "transition_levels": [{"charges": "0/-1", "above_valence_band_eV": 0.04, "below_conduction_band_eV": 1.44, "kind": "shallow acceptor"}]}, "structure": {"cell": {"a": 13.186, "b": 6.044, "c": 6.004, "beta": 116.86}, "sites": [["Mg", "4c", 0.121, 0, 0.8629], ["Sn", "4c", 0.1242, 0.5105, 0.3777], ["As", "2a", 0, 0.2578, 0], ["As", "4c", 0.2502, 0.2579, 0.7533], ["P", "2b", 0, 0.7493, 0.5]], "relaxed_in": "r²SCAN+rVV10", "starting_structure": "a calculated one from the Open Quantum Materials Database"}, "ground_state": {"method": "r²SCAN+rVV10", "program": "our DFT code", "energy_above_hull_meV_per_atom": 2, "magnetic_order": "none"}, "notes_on_the_results": {"notes": ["VASP then ran HSE06 on two of the defect's structures and on the perfect cell, with the atoms held. Those are the states that were stable in r²SCAN or might become so, and the hybrid hasn't tested any other charge. The valence-band top is the perfect cell's highest level, moved by r²SCAN's step from its k-point to the true top, and the gap of 1.5 eV is HSE06's by our DFT code. These values leave out spin–orbit coupling, which narrows the ground state's gap by 0.05 eV.", "As the Fermi level rises through the gap, the defect's charge goes from 0 to −1. (0/−1) is shallow: no deeper state of its hole was found, and a hydrogen-like model with a calculated band mass of 0.42 free-electron masses binds it by roughly 0.042 eV. No positive state was found to be stable in the gap.", "Counting from the valence-band top, the study from r²SCAN+rVV10's energies, in the same gap, has (0/−1) shallow, about 0.042 eV from the valence-band top by a hydrogen-like model.", "At a charge of −1, it has 1 P at 2.37 Å and 3 As at 2.46 Å, where Sn had 1 P at 2.53 Å and 3 As at 2.61 Å.", "In HSE06 some of the charge is in a band at a charge of 0, so that state is left out.", "These further numbers aren't settled. A state at a charge of 0 isn't counted, since some of the charge is in a band. If it is counted, then by HSE06's own states, at 0 and −1, (0/−1) lies 0.21 eV above the valence-band top. The energy of so spread a hole depends on the cell. At its one k-point, the perfect crystal's highest filled level lies 0.09 eV below the valence-band top, and the hole gains up to 0.10 eV by exchange with itself."]}, "run_times": {"this_property": ["Our DFT code, r²SCAN single point, 2 runs (8 atoms): 10 s (50 k-points) and 17 s (200 k-points) on 4 vCPUs (AMD EPYC).", "Our DFT code, r²SCAN single point with band energies, 3 runs (8 atoms): from 8 s (50 k-points, bands at 5 k-points) to 20 s (50 k-points, bands at 106 k-points) on 4 vCPUs (AMD EPYC), summing to 47 s.", "Our DFT code, HSE06 single point with band energies (8 atoms, 75 k-points, bands at 3 k-points): 2.0 min on 16 vCPUs (AMD EPYC).", "Our DFT code, r²SCAN DFPT Γ-point phonons, permittivity and Born charges with their ground state (8 atoms, 120 k-points, 8×8×8 k-mesh for the density and further k-points of its own for the field's response): 2.8 min on 16 vCPUs (AMD EPYC).", "pydefect, finite-size charge corrections, 9 runs: 2 to 3 s each on 4 vCPUs (AMD EPYC), summing to 25 s.", "Its runs, timed or not, include those on the perfect crystal, and the semilocal search for the defect's structures."]}}